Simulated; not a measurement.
{"formula": "Y6ON5", "space_group": "C2/m", "property": "electric field gradients and quadrupole couplings", "method": {"name": "r²SCAN", "program": "dft", "known_error": "In our tests on 74 crystals, 83 quadrupole couplings of various elements lay typically 10% from the measured ones, and within 25% four times in five, though small ones can be far off."}, "notes": ["The gradients are for atoms at rest. Vzz is the tensor's principal value of largest size. A coupling is the size of eQVzz/h, for the isotope's tabulated quadrupole moment Q (Stone, IAEA, INDC(NDS)-0833, 2021). A site's number counts its element's sites in the structure's order."], "caution": "Some of these results are doubtful; see the notes after them.", "structure": {"cell": {"a": 5.969, "b": 10.342, "c": 5.972, "beta": 109.47}, "sites": [["Y", "4i", 0.2538, 0, 0.7458], ["Y", "8j", 0.2469, 0.3309, 0.748], ["O", "2a", 0, 0, 0], ["N", "2d", 0, 0.5, 0.5], ["N", "4g", 0, 0.3331, 0], ["N", "4h", 0, 0.1669, 0.5]], "relaxed_in": "r²SCAN", "starting_structure": "a calculated one from the Alexandria database"}, "values": {"sites": {"Y1": {"Vzz_1e21_V_per_m2": 5.14, "asymmetry": 0.03}, "Y2": {"Vzz_1e21_V_per_m2": 5.21, "asymmetry": 0.01}, "O": {"Vzz_1e21_V_per_m2": 0.05, "asymmetry": 0.95, "isotope": "17O", "quadrupole_coupling_size_MHz": 0.028, "highest_NQR_line_MHz": 0.008}, "N1": {"Vzz_1e21_V_per_m2": 0.55, "asymmetry": 0.83, "Vzz_axis": "at 89° to its shortest bond (to Y)", "isotope": "14N", "quadrupole_coupling_size_MHz": 0.271, "highest_NQR_line_MHz": 0.259}, "N2": {"Vzz_1e21_V_per_m2": -0.29, "asymmetry": 0.17, "Vzz_axis": "at 52° to its shortest bond (to Y)", "isotope": "14N", "quadrupole_coupling_size_MHz": 0.144, "highest_NQR_line_MHz": 0.114}, "N3": {"Vzz_1e21_V_per_m2": 0.32, "asymmetry": 0.41, "Vzz_axis": "at 74° to its shortest bond (to Y)", "isotope": "14N", "quadrupole_coupling_size_MHz": 0.16, "highest_NQR_line_MHz": 0.137}}}, "ground_state": {"method": "r²SCAN", "program": "dft", "energy_above_hull_meV_per_atom": 0, "magnetic_order": "none"}, "notes_on_the_results": {"notes": ["By Löwdin's projections, N1's p orbital along the axis of Vzz holds 1.42 electrons, and the two across it 1.43 each on average; N2's p orbital along the axis of Vzz holds 1.43 electrons, and the two across it 1.43 each on average; N3's p orbital along the axis of Vzz holds 1.42 electrons, and the two across it 1.43 each on average. These counts move charge from anions to cations, so they compare only between sites with like neighbours, and to about 0.03 electron. In our tests an imbalance of under 0.2 electron followed the gradient poorly.", "At Y1, Y2 and O, a coarser mesh of k-points may change the gradient by up to a quarter, or by 0.04 × 10²¹ V/m² where it is small.", "Where the asymmetry is near 1, Vzz's sign and axis say little.", "The remaining notes are on the crystal's structure and ground state.", "The ground state's Fermi level lies about 1.2 eV above a gap of about 0.8 eV, with 1 electron between them for every 12 atoms."]}, "run_times": {"this_property": ["r²SCAN single point with electric field gradients, 2 runs (12 atoms): 9 s (525 k-points) and 13 s (972 k-points) on 16 vCPUs (AMD EPYC).", "r²SCAN single point (12 atoms, 525 k-points): 12 s on 16 vCPUs (AMD EPYC).", "Together these used 9.1 vCPU-minutes."]}}